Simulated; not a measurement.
{"formula": "MnV2O6", "space_group": "C2/m", "property": "effective masses", "method": {"name": "r²SCAN+U without spin–orbit coupling or phonons, as the bare bands' conductivity masses, averaged over each edge's carriers at 300 K", "program": "The DFT code and BoltzTraP2 26.3.1", "known_error": "We have no test on magnets, whose masses depend strongly on the functional and the U."}, "notes": ["A carrier's mass is the harmonic mean over directions.", "The distance to the next band is the least at one k-point, among the states within 0.1 eV of the edge.", "A density-of-states mass is that of one band with both spins which would hold as many carriers.", "The moments are held in their order, which a real crystal may have lost at 300 K. Another order, even of nearly the same energy, can halve or double a heavy mass.", "These masses can depend strongly on the U, and with the same U two codes differed by a quarter in one of our tests. Real carriers in such a crystal may hop as small polarons, which are left out.", "Coordinates of k are in the reciprocal axes of the conventional cell.", "The remaining notes are on the crystal's structure and ground state.", "In our tests on oxides of divalent Mn or Ni, the gap in r²SCAN with a U was mostly too narrow, by up to 1.8 eV.", "r²SCAN+U can choose the wrong magnetic order, or give one to a crystal that really has none."], "caution": "Some of these results are doubtful; see the notes after them.", "structure": {"cell": {"a": 9.325, "b": 3.505, "c": 6.742, "beta": 112.86}, "sites": [["Mn", "2a", 0, 0, 0], ["V", "4i", 0.1892, 0, 0.6484], ["O", "4i", 0.033, 0, 0.7127], ["O", "4i", 0.3062, 0, 0.4349], ["O", "4i", 0.344, 0, 0.8838]], "relaxed_in": "r²SCAN+U (U = 1.7 eV on Mn and 1 eV on V)", "starting_structure": "a calculated one from the Open Quantum Materials Database"}, "values": {"electron_mass_mₑ": 2.2, "electron_masses_by_direction_mₑ": {"along b": 1.4, "at 7° from the normal to the bc plane": 2.0, "at 7° from c": 5.8}, "electron_density_of_states_mass_mₑ": 4.0, "effective_density_of_conduction_states_at_300_K_per_cm3": 2e+20, "conduction_bottom_at": "zone-boundary point k = (0, 0, 0.5)", "distance_to_the_next_conduction_band_of_its_spin_eV": 0.1, "distance_to_the_conduction_bottom_of_the_other_spin_eV": 0.19, "hole_mass_mₑ": 1.5, "hole_masses_by_direction_mₑ": {"at 6° from [10−1]": 0.84, "at 14° from [101]": 1.3, "along b": 9.6}, "hole_density_of_states_mass_mₑ": 1.4, "effective_density_of_valence_states_at_300_K_per_cm3": 4.4e+19, "valence_top_at": "zone-boundary point k = (1, 0, −0.5)", "distance_to_the_next_valence_band_of_its_spin_eV": 0.87, "distance_to_the_valence_top_of_the_other_spin_eV": 1.71}, "ground_state": {"method": "r²SCAN+U", "program": "dft", "energy_above_hull_meV_per_atom": 0, "magnetic_order": "ferromagnetic", "kind_of_order_is_decided_in_this_method": false}, "notes_on_the_results": {"notes": ["The gap of these bands, 1.28 eV, is well under HSE06's, 2.19, but HSE06 can overstate the gaps of such compounds, so either may be the nearer.", "The remaining notes are on the crystal's structure and ground state.", "The crystal's relaxation began in space group P-1 with 9 atoms in the primitive cell, and ended within 0.03 Å of the higher symmetry of space group C2/m.", "The magnetic order is undecided, since the lowest states are too close to rank with confidence.", "The gap depends on the order: in r²SCAN+U and on the same k-points, another state, with opposed spins and no net moment, has a gap that is 0.28 eV wider."]}, "run_times": {"this_property": ["r²SCAN+U single point with band energies, 5 runs (9 atoms, 450 k-points, spin-polarised): from 13 s (bands at 144 k-points) to 22 s (bands at 320 k-points) on 16 vCPUs (AMD EPYC), summing to 90 s.", "BoltzTraP2, band interpolation and Boltzmann transport (9 atoms, 6 bands, 664 irreducible k-points): 19 s on 4 vCPUs (Intel Xeon).", "Together these used 25 vCPU-minutes."]}}